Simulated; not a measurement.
{"formula": "Ta2Te3S", "space_group": "P-1", "property": "plasma frequency and Fermi velocity", "method": {"name": "r²SCAN+rVV10", "program": "The DFT code and BoltzTraP2 26.3.1", "known_error": "In our tests on 28 metals, its plasma frequencies missed the measured ones by 13% in the median and were mostly too high, most of all in the magnets Fe and FeSn, at 1.7 and 2.6 times the measured."}, "notes": ["BoltzTraP2 interpolated the bands from 2908 irreducible k-points. The sums over the Fermi surface are at 300 K, without spin–orbit coupling. The plasma frequency is Drude's, unscreened. All electrons are taken to have one mean free path λ, which isn't calculated. Correlations that make electrons heavier are left out."], "caution": "The crystal's structure or ground state is in some doubt; see the notes after the results.", "structure": {"cell": {"a": 6.996, "b": 7.31, "c": 7.463, "alpha": 79.81, "beta": 117.84, "gamma": 115.18}, "sites": [["Ta", "2i", 0.0264, 0.4908, 0.3048], ["Ta", "2i", 0.4698, 0.5043, 0.6873], ["Te", "2i", 0.1916, 0.1879, 0.4048], ["Te", "2i", 0.2742, 0.7407, 0.0797], ["Te", "2i", 0.2363, 0.27, 0.926], ["S", "2i", 0.2726, 0.7347, 0.5891]], "relaxed_in": "r²SCAN+rVV10", "starting_structure": "a calculated one from the Open Quantum Materials Database"}, "values": {"plasma_frequency_eV": 1.84, "rms_fermi_velocity_1e5_m_per_s": 3.08, "resistivity_times_mean_free_path_1e-16_ohm_m2": 49.5, "lowest_plasma_frequency_eV": 1.47, "highest_plasma_frequency_eV": 2.3, "resistivity_times_mean_free_path_along_best_axis_1e-16_ohm_m2": 34.5, "resistivity_times_mean_free_path_along_worst_axis_1e-16_ohm_m2": 69.5}, "ground_state": {"method": "r²SCAN+rVV10", "program": "dft", "energy_above_hull_meV_per_atom": 51, "magnetic_order": "none"}, "notes_on_the_results": {"notes": ["The plasma frequency is 2.30 eV at 7° from a, 1.65 at 23° from the normal to the ab plane and 1.47 at 22° from [01−1], with a root mean square of 1.84. On their own k-mesh, these sums have 0.35 states per eV and atom at the Fermi level.", "The resistivity times λ is 34.5 × 10⁻¹⁶ Ω m² at 8° from a, 58.0 at 14° from [111] and 69.5 at 13° from [01−1], with a harmonic mean of 49.5.", "The remaining notes are on the crystal's structure and ground state.", "The crystal's relaxation moved far from the starting structure."]}, "run_times": {"this_property": ["r²SCAN+rVV10 single point with band energies, 8 runs (12 atoms, 180 k-points): from 19 s (bands at 127 k-points) to 73 s (bands at 1,454 k-points) on 16 vCPUs, summing to 4.8 min.", "BoltzTraP2, band interpolation and Boltzmann transport, 4 runs (12 atoms, 6 bands): from 3 s (127 irreducible k-points) to 49 s (2,908 irreducible k-points) on 4 vCPUs (AMD EPYC), summing to 63 s.", "Together these used 81 vCPU-minutes."]}}